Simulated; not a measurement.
{"film": "amorphous In₂O₃", "defect": "one added H", "method": "Plane-wave PAW DFT in VASP 6.6.1, with the potentials In_d, Ga_d_GW, Zn, O and H, at 450 eV, in a periodic amorphous cell of about 72 metal atoms, made self-consistent at the one k-point (¼, ¼, ¼). Each run begins with a rough one in PBEsol, which in a charged cell gives a BRMIX warning, as it starts from neutral atoms. Every run is a single point at a structure that r²SCAN relaxed in our DFT code, in a cell that a learned potential had quenched. A defect's structure is a minimum from a search about one site. It needn't be the lowest there, nor its charge the stable one. The cell has one defect for about 100 O, and a uniform background cancels any charge. Its O are matched to the perfect film's by the least movement, which also names any vacant site, and a distance from the defect is from the nearest of that site and its H. r²SCAN and LAK are meta-GGAs, and HSE06 is a screened hybrid. A shift is a core electron's binding energy, as XPS sees it, less its element's mean in the perfect cell. An initial-state shift has no hole, and is that of the depth of r²SCAN's 1s level, for the metals too. A shift with the hole comes from the cost in total energy of taking an electron from one atom's O 1s, In 3d, Ga 2p or Zn 2p shell and out of the cell, while the valence electrons relax, without spin, and the atoms and the other core electrons are held. That cost less the 1s level's depth is set against its mean over eight O, or two atoms of that metal, drawn at random from the perfect cell, and the difference is added to the initial-state shift. A defect's cell is aligned with the perfect one on the levels of the half of the atoms that lie furthest from the defect. The atoms described are any hydroxyl's O, the nearest metal to any H on metal and, where electrons are trapped, the nearby metal or pair of metals whose spheres gain most s electrons in r²SCAN. Beside an H, those must also match the metals that hold the electrons in our DFT code. If that leaves no O or no metal, the most changed one is added, which is that within 4 Å whose 1s level the defect moves most, up or down. In, Ga and Zn count as bonded to O within 2.65, 2.35 and 2.5 Å, and to H within 2.45, 2.2 and 2.25, and H to O within 1.3.", "film's_making": "The film is modelled by 7 cubic, periodic and stoichiometric cells of 180 atoms, with no surface and no hydrogen of their own. A learned potential cooled each from a melt, at 30 K/ps from 1,900 to 700 K, at no pressure. Most compositions were cooled more slowly, but those like this one then tend to crystallise. 5 more of this film's cells were dropped for beginning to crystallise. r²SCAN relaxed the cells to zero pressure, though a cube keeps a shear stress of about 1 GPa, and aged them: it put a vacancy (neutral, and +2) or a proton at each O, or a hydride beside each metal atom, relaxed, undid that and relaxed again, and kept any form that was over 0.04 eV lower with no O–O or metal–metal bond. A wider search can still find lower ones. A sputtered or ALD film isn't made so, and its structure may differ.", "known_errors": "An initial-state shift can have the wrong sign beside a defect: in our first 450 or so defects, r²SCAN's hole added 0.4 to 1.0 eV at a hydroxyl, and took 0.3 to 1.0 eV from a metal with trapped electrons, 0.2 ± 0.1 from a hydride's metal and 0.1 ± 0.2 from an O beside a vacancy. Beside a charged defect that was alone, with no free carriers, the shifts would be roughly 0.2 eV higher for each positive charge and lower for each negative one, which can be 100% of them, and that isn't added. The few drawn atoms leave the zero of the shifts with a hole unsure by about 0.04 eV, or 8% of a shift of 0.5 eV. In five defects' cells, a cutoff of 600 eV or four k-points moved r²SCAN's shifts by at most 0.01 eV, or 2% of their mean size. Between gases, such shifts were within about 5% of those of PySCF with all electrons, though each metal had only two or three gases. No larger cell was tried, and no second code has repeated a film.", "lab_check": "Against hydroxyls' measured O 1s shifts in eight crystalline hydroxides and oxyhydroxides, r²SCAN's were 14% (0.16 eV) off on average, mostly too small, which passes our bar of 25%. LAK's and HSE06's were 12% off. In amorphous InGaZnO₄, ZnGa₂O₄ and ZnAl₂O₄, seven separations of O 1s from a metal's line, less the same in that metal's own oxide, were 92% (0.23 eV) off in r²SCAN, which misses that bar, though the sources themselves scatter by 0.1 to 0.3 eV. The shifts of metal–metal bonds in GaSe and InSe had the right sign and were 33% too small, but are too few for a test. No shift at a vacancy or a hydride was checked.", "series": "XPS shifts: added H atoms in amorphous In₂O₃", "cell": {"name": "cell 4, site 143", "atoms_with_no_defect": "In72 O108", "side_Å": 13.44, "film's_density_g/cm³": 6.77}, "charge": "+1", "hydrogen_is": "a hydroxyl", "atoms_within_4_Å_of_the_defect_or_described_below,_by_their_numbers_in_this_cell,_xyz_in_Å": "H 180: 0.00 0.00 0.00; O 143: 0.39 0.38 0.83; O 85: -0.60 -0.75 -1.41; In 24: -0.09 1.18 -2.08; In 29: 0.65 -1.56 1.75; In 57: -2.56 -1.05 -0.41; O 139: -1.17 -2.41 0.84; In 67: -1.26 1.09 2.36; O 74: -1.86 1.98 -1.17; O 157: -2.77 0.48 1.05; O 161: 1.70 0.27 -2.64; In 69: 0.90 -1.71 -2.72; In 32: 3.03 1.17 1.11; O 129: -0.29 -0.43 3.45; O 179: 2.75 -0.77 2.00; O 119: 1.90 -2.95 0.49; O 162: -0.92 3.06 1.62; O 81: 2.98 2.41 -0.80; In 60: -1.09 3.75 -0.39", "atoms": [{"line": "O 1s of atom 143", "is": "a hydroxyl's O", "neighbours_(and_how_many_O_each_metal_has)": "In at 2.17 Å (6 O), In at 2.35 Å (6 O); H at 0.995 Å", "from_the_defect_Å": 0.99, "in_the_perfect_film": "In at 2.23 Å (6 O), In at 2.24 Å (6 O), In at 2.25 Å (6 O)", "moved_from_there_Å": 0.44, "initial-state_shift_in_r²SCAN_eV": 0.4, "of_which_the_change_from_the_perfect_film_eV": 0.64, "shift_with_the_hole_eV": {"r²SCAN": 0.9, "LAK": 1.06, "HSE06": 0.88}}, {"line": "In 3d of atom 24", "is": "the most changed metal within 4 Å", "neighbours": "O at 2.08, 2.11, 2.11, 2.15 and 2.21 Å; nearest metal In at 3.12 Å", "from_the_defect_Å": 2.4, "in_the_perfect_film": "O at 2.10, 2.11, 2.17, 2.25, 2.36 and 2.38 Å; nearest metal In at 3.13 Å", "moved_from_there_Å": 0.55, "initial-state_shift_in_r²SCAN_eV": 0.12, "of_which_the_change_from_the_perfect_film_eV": 0.37, "shift_with_the_hole_eV": {"r²SCAN": 0.11, "LAK": 0.09, "HSE06": 0.12}}], "other_atoms_within_4_Å": {"columns": "the atom (and its neighbours), its distance from the defect in Å, its initial-state shift in r²SCAN, and the change in that from the perfect film, in eV", "rows": ["O 85 (In3) 1.71 -0.33 0.42", "In 29 (6 O) 2.44 0.17 -0.04", "In 57 (6 O) 2.79 -0.03 0.05", "O 139 (In4) 2.81 0.34 0.03", "In 67 (6 O, was 5 O) 2.89 0.01 -0.05", "O 74 (In4) 2.96 -0.14 0.11", "O 157 (In4) 3.00 0.03 -0.04", "O 161 (In3) 3.15 -0.25 0.28", "In 69 (6 O) 3.33 0.09 0.09", "In 32 (5 O, was 6 O) 3.44 0.39 0.36", "O 129 (In4) 3.49 -0.07 0.00", "O 179 (In4) 3.49 -0.10 0.08", "O 119 (In4) 3.54 -0.18 -0.01", "O 162 (In4) 3.58 0.44 -0.04", "O 81 (In4) 3.92 0.32 0.10", "In 60 (5 O) 3.93 0.14 0.08"]}, "initial-state_shifts_in_r²SCAN_of_the_cell's_107_O_other_than_a_hydroxyl's": {"mean_change_from_the_perfect_film_of_the_10_within_4_Å_eV": 0.09, "greatest_eV": {"here": 0.72, "at_the_same_sites_in_the_perfect_film": 0.6}, "number_over_+0.8_eV": {"here": 0, "at_the_same_sites_in_the_perfect_film": 0}}, "rough_addition_to_the_shifts_beside_the_defect_if_it_were_alone,_with_no_background_or_free_carriers,_as_a_point_charge_in_the_film's_calculated_static_permittivity_eV": 0.16, "mean_seconds_for_one_hole_on_16_vCPUs,_with_the_last_two_starting_from_r²SCAN's_orbitals": {"the start in PBEsol": 250, "r²SCAN": 356, "LAK": 516, "HSE06": 2482}, "run_times": ["r²SCAN ground state, with core levels and field gradients, in VASP, 2 runs (180 to 181 atoms): 463 to 721 s each on 16 vCPUs (AMD EPYC, Intel Xeon).", "single points with a core hole in r²SCAN, then LAK, then HSE06, in VASP, 2 runs (181 atoms): 2,689 to 4,525 s each on 16 vCPUs (AMD EPYC, Intel Xeon).", "LAK ground state, with core levels and field gradients, in VASP (181 atoms): 985 s on 16 vCPUs (Intel Xeon).", "HSE06 ground state, with core levels and field gradients, in VASP (181 atoms): 2,044 s on 16 vCPUs (Intel Xeon)."]}